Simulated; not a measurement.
{"formula": "SrSn3Cl8", "space_group": "Pm-3m", "property": "Bader charges", "method": {"name": "r²SCAN+rVV10, with Bader's analysis of the density", "program": "our DFT code", "known_error": "In our tests on over 100 crystals, our DFT code's and VASP's mean charges of an element differed by 0.01 e in the median, and by about 0.3 e at most, in perchlorates, where our DFT code's match a calculation with all the electrons."}, "notes": ["A Bader charge is not an oxidation state: in a salt it's usually smaller, and in an alloy it also counts how the atoms share the space.", "Our own script averages the atoms' charges, and gives any maximum of the density on a bond between two like atoms of a non-metal or metalloid to those atoms.", "The values leave out spin–orbit coupling.", "The remaining notes are on the crystal's structure and ground state.", "The gap of a halide in r²SCAN+rVV10 is typically 25 to 35% too narrow, by our tests."], "caution": "The crystal's structure or ground state is in some doubt; see the notes after the results.", "structure": {"cell": {"a": 6.886}, "sites": [["Sr", "1a", 0, 0, 0], ["Sn", "3c", 0, 0.5, 0.5], ["Cl", "8g", 0.251, 0.251, 0.251]], "relaxed_in": "r²SCAN+rVV10", "starting_structure": "a calculated one from the Alexandria database"}, "values": {"mean_charges_e": {"Sr": 1.64, "Sn": 1.4, "Cl": -0.73}, "mean_basin_volumes_Å3": {"Sr": 18.4, "Sn": 21.9, "Cl": 29.4}}, "ground_state": {"method": "r²SCAN+rVV10", "program": "our DFT code", "energy_above_hull_meV_per_atom": 59, "magnetic_order": "none"}, "notes_on_the_results": {"notes": ["The basins leave out 2% of the cell, where the density is under 0.001 electrons per bohr³.", "The remaining notes are on the crystal's structure and ground state.", "The crystal's relaxation began in space group R-3m with 12 atoms in the primitive cell, and ended within 0.03 Å of the higher symmetry of space group Pm-3m.", "The crystal's strongest bonds, judged by their lengths, formed layers before its relaxation, and now form a three-dimensional network."]}, "run_times": {"this_property": ["Our DFT code, r²SCAN+rVV10 single point with Bader charges (12 atoms, 128 k-points): 14 s on 4 vCPUs (Intel Xeon)."]}}